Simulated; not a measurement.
{"formula": "Na3CeSn2S6", "space_group": "C2/m", "property": "band gap", "method": {"name": "HSE06, without phonons or spin–orbit coupling", "program": "dft", "known_error": "In our tests HSE06 left no gap in two magnets that are measured to have one of about 1 eV or more."}, "notes": ["The calculation keeps the crystal's symmetry, so it could miss a gap that needs orbitals or charges to order, or atoms to pair.", "The remaining notes are on the crystal's structure and ground state.", "r²SCAN leaves the 4f electron of trivalent Ce at the Fermi level, which can make an insulator a metal. A partly filled 4f shell has several states in r²SCAN, and a calculation can end in one that is up to 0.1 eV per atom above the lowest."], "caution": "Some of these results are doubtful; see the notes after them.", "structure": {"cell": {"a": 6.986, "b": 12.094, "c": 6.982, "beta": 109.44}, "sites": [["Na", "2a", 0, 0, 0], ["Na", "4g", 0, 0.3292, 0], ["Ce", "2d", 0, 0.5, 0.5], ["Sn", "4h", 0, 0.166, 0.5], ["S", "4i", 0.2455, 0, 0.7295], ["S", "8j", 0.2416, 0.3345, 0.7291]], "relaxed_in": "r²SCAN", "starting_structure": "a calculated one from the Alexandria database"}, "values": {"band_gap_eV": 0.0, "sizes_of_the_largest_moments_within_atomic_spheres_μB": {"Ce": 0.99}}, "ground_state": {"method": "r²SCAN", "program": "dft", "energy_above_hull_meV_per_atom": 69, "band_gap_eV": 0.0, "band_gap_with_spin_orbit_eV": 0.0, "magnetic_order": "ferromagnetic", "kind_of_order_is_decided_in_this_method": false}, "notes_on_the_results": {"notes": ["Neither spin has a gap at the Fermi level in HSE06.", "HSE06's state is the lower of two that were found with the d or f orbitals filled differently, by 27 meV per atom.", "HSE06's run for the gap ends with other moments than the ground state's: the net moment per formula unit goes from 0.70 to 1.86 μB.", "The remaining notes are on the crystal's structure and ground state.", "The magnetic order is undecided, since the lowest states are too close to rank with confidence. DFT often gives a metal weak moments that the real one lacks, so this one's may not be real."]}, "run_times": {"this_property": ["HSE06 single point with band energies (12 atoms, 4×4×4 k-mesh, bands at 12 k-points, spin-polarised): 12 min on 16 vCPUs (Intel Xeon).", "HSE06 single point with band energies (12 atoms, 4×4×4 k-mesh, bands at 12 k-points, spin-polarised): 4.5 min on 32 vCPUs (Intel Xeon).", "PBEsol+U single point, 2 runs (12 atoms, 12 k-points, spin-polarised): 13 s to 2.8 min each on 4 vCPUs (Intel Xeon).", "PBEsol+U search for the lowest filling of the orbitals (12 atoms, 12 k-points, spin-polarised, light settings): 26 s on 4 vCPUs (Intel Xeon).", "Together these used 5.7 vCPU-hours."]}}